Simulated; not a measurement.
{"formula": "Cu2ZnSnS4", "space_group": "I-4", "property": "point defect", "of": {"defect": "S vacancy"}, "method": {"name": "DD-RSH-CAM supercell at one k-point, with the atoms held where r²SCAN left them after a search in PBEsol, and corrected for its size", "program": "VASP 6.6.1, with our DFT code for the band gap and the permittivities, and pydefect 0.10.1 for the correction", "known_error": "Seven anion vacancies' levels were 0.2 eV from measured ones on average."}, "notes": ["Those differ slightly, which adds to the error of any difference between the runs, and can by itself fail a check.", "The remaining notes are on the crystal's structure and ground state.", "r²SCAN puts Cu's and Ag's filled d levels too high, so such a compound's gap is typically 0.6 to 1.1 eV too narrow, and can close."], "caution": "Some of these results are doubtful; see the notes after them.", "structure": {"cell": {"a": 5.414, "c": 10.823}, "sites": [["Cu", "2a", 0, 0, 0], ["Cu", "2c", 0, 0.5, 0.25], ["Zn", "2b", 0, 0, 0.5], ["Sn", "2d", 0, 0.5, 0.75], ["S", "8g", 0.2422, 0.2642, 0.3791]], "relaxed_in": "r²SCAN", "starting_structure": "a measured one from the Crystallography Open Database"}, "values": {"host_band_gap_eV": 1.74, "stable_charges": [0], "further_charges_may_be_stable": true, "transition_levels": []}, "ground_state": {"method": "r²SCAN", "program": "our DFT code", "energy_above_hull_meV_per_atom": 2, "magnetic_order": "none"}, "notes_on_the_results": {"notes": ["Charges from +2 to 0 were calculated, in a supercell of 48 atoms whose images lie 10.1 Å apart. There, at one mean-value k-point, away from Γ, VASP relaxed six defect structures with PBEsol, and then, with r²SCAN, the best at each charge that the defect held. A relaxation stops, often at its first step in the second functional, once it is predicted to gain under 4 meV more in the first or 8 meV in the second, and that gain is counted. One that runs out of steps may have up to 50 meV left. The size correction (after Kumagai and Oba) uses a static permittivity of 10.8 to 11.3 by axis, from our DFT code's perturbation theory with r²SCAN. That functional gives this crystal a direct gap of only 0.48 eV, so the permittivity is a rough one, from a coarse k-mesh that avoids the points of high symmetry.", "VASP then ran DD-RSH-CAM on one of the defect's structures and on the perfect cell, with the atoms held. Those are the states that were stable in r²SCAN or might become so, and the hybrid hasn't tested any other charge. The valence-band top is the perfect cell's highest level, moved by r²SCAN's step from its k-point to the true top, and the gap of 1.7 eV is DD-RSH-CAM's by our DFT code. These values leave out spin–orbit coupling, which hardly changes the ground state's gap. DD-RSH-CAM's share of exact exchange falls from 100% at short range to 11% at long range, which is the inverse of the crystal's electronic permittivity, and is half way between at 0.4 Å. In our tests DD-RSH-CAM gives Cu₂O its measured gap, but makes those of CuCl, CuBr and CuI 0.5 to 0.8 eV too wide.", "The defect is neutral at every Fermi level, with no level found in the gap. No positive state was found to be stable in the gap. No negative state was found to be stable in the gap.", "Counting from the valence-band top, the study from r²SCAN's energies, in HSE06's gap of 1.3 eV, has no level in the gap.", "At a charge of 0, its 2 nearest Cu (at first 2.30 Å away) move about 0.5 Å outwards, its nearest Zn (at first 2.34 Å away) moves about 0.45 Å outwards, and its nearest Sn (at first 2.44 Å away) moves about 0.6 Å inwards.", "No run was made at a negative charge, since the search stops where PBEsol shows no level of the defect's own for more electrons, so such a state isn't ruled out."]}, "run_times": {"this_property": ["Our DFT code, r²SCAN DFPT permittivity and Born charges with their ground state (8 atoms, 245 k-points, 245-point k-mesh for the density and further k-points of its own for the field's response): 53 s on 16 vCPUs (AMD EPYC).", "Our DFT code, RPA@r²SCAN dielectric matrix at one q-point with its ground state (8 atoms, 4 k-points, 662 empty bands, 150 eV screening cutoff): 10 s on 16 vCPUs (Intel Xeon).", "Our DFT code, DD-RSH-CAM single point (8 atoms, 5×5×5 k-mesh): 53 s on 16 vCPUs (AMD EPYC).", "Our DFT code, DD-RSH-CAM's screened stand-in single point with band energies (8 atoms, 5×5×5 k-mesh, bands at 1 k-point): 61 s on 16 vCPUs (AMD EPYC).", "Our DFT code, HSE06 single point with band energies (8 atoms, 5×5×5 k-mesh, bands at 1 k-point): 61 s on 16 vCPUs (AMD EPYC).", "Our DFT code, r²SCAN single point with band energies (8 atoms, 128 k-points, bands at 4 k-points): 10 s on 4 vCPUs (AMD EPYC).", "Our DFT code, r²SCAN DFPT permittivity and Born charges with their ground state (8 atoms, 4×4×4 k-mesh): 4.4 min on 4 vCPUs (AMD EPYC).", "Our DFT code, r²SCAN DFPT Γ-point phonons with their ground state (8 atoms, 4×4×4 k-mesh): 4.3 min on 16 vCPUs (AMD EPYC).", "pydefect, finite-size charge corrections, 3 runs: 2 s each on 4 vCPUs (AMD EPYC), summing to 6 s.", "Its runs, timed or not, include those on the perfect crystal, and the semilocal search for the defect's structures."]}}